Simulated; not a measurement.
{"formula": "Hf2N2Se", "space_group": "P6_3/mmc", "property": "point defect", "of": {"defect": "F on Se's site"}, "method": {"name": "DD-RSH-CAM supercell at one k-point, with the atoms held where r²SCAN left them after a search in PBEsol, and corrected for its size", "program": "VASP 6.6.1, with our DFT code for the band gap and the permittivities, and pydefect 0.10.1 for the correction", "known_error": "Seventeen donors' levels were 0.19 eV from measured ones on average, but the six deeper than 0.1 eV were 0.4 off and the worst 1.7."}, "notes": ["Charges from +1 to −1 were calculated, in a supercell of 70 atoms whose images lie 9.6 Å apart. There, at one mean-value k-point, away from Γ, VASP relaxed eleven defect structures with PBEsol, and then, with r²SCAN, the best at each charge that the defect held. A relaxation stops, often at its first step in the second functional, once it is predicted to gain under 4 meV more in the first or 8 meV in the second, and that gain is counted. One that runs out of steps may have up to 50 meV left. The size correction (after Kumagai and Oba) uses a static permittivity of 18 to 28 by axis.", "Only the nearest neighbours are listed, so longer bonds may be left out.", "A shallow level's depth isn't the hybrid's own, since the model takes its mass and permittivity from the study in r²SCAN."], "caution": "Some of these results are doubtful; see the notes after them.", "values": {"host_band_gap_eV": 1.55, "stable_charges": [1, 0], "transition_levels": [{"charges": "+1/0", "above_valence_band_eV": 1.54, "below_conduction_band_eV": 0.01, "kind": "shallow donor"}]}, "structure": {"cell": {"a": 3.616, "c": 13.185}, "sites": [["Hf", "4f", "1/3", "2/3", 0.0981], ["N", "4f", "1/3", "2/3", 0.5659], ["Se", "2b", 0, 0, 0.25]], "relaxed_in": "r²SCAN", "starting_structure": "a calculated one from the Open Quantum Materials Database"}, "ground_state": {"method": "r²SCAN", "program": "our DFT code", "energy_above_hull_meV_per_atom": 0, "magnetic_order": "none"}, "notes_on_the_results": {"notes": ["VASP then ran DD-RSH-CAM on two of the defect's structures and on the perfect cell, with the atoms held. Those are the states that were stable in r²SCAN or might become so, and the hybrid hasn't tested any other charge. The valence-band top is the perfect cell's highest level, moved by r²SCAN's step from its k-point to the true top, and the gap of 1.5 eV is DD-RSH-CAM's by our DFT code. These values leave out spin–orbit coupling, which narrows the ground state's gap by 0.04 eV. DD-RSH-CAM's share of exact exchange falls from 100% at short range to 12% at long range, which is the inverse of the crystal's electronic permittivity, and is half way between at 0.3 Å. Where a band edge is made of d levels whose shell isn't full, DD-RSH-CAM's gap can be far too wide: by 1 to 3 eV in the monoxides from MnO to NiO (Liu et al., 2020, J. Phys.: Condens. Matter 32, 015502). In our tests it is 0.7 eV too wide in TiO₂, whose shell is empty, and in LiCoO₂, whose cobalt has no moment, it is 6.5 eV where HSE06 gives 4.2.", "As the Fermi level rises through the gap, the defect's charge goes from +1 to 0. (+1/0) is shallow: no deeper state of its electron was found, and a hydrogen-like model with a calculated band mass of 0.43 free-electron masses binds it by roughly 0.014 eV. No negative state was found to be stable in the gap.", "Counting from the valence-band top, the study from r²SCAN's energies, in HSE06's gap of 1.5 eV, has (+1/0) shallow, about 0.014 eV from the conduction-band bottom by a hydrogen-like model.", "At a charge of +1, it has 3 Hf at 2.37 Å and 3 N at 2.66 Å, where Se had 6 Hf at 2.89 Å and 6 N at 3.20 Å (of which 3 Hf are now 3.64 Å away and 3 N are now 3.81 Å away), and lies 0.8 Å off the site.", "In DD-RSH-CAM some of the charge is in a band at a charge of 0, so that state is left out.", "At a charge of −1 the extra electrons spread widely from each of the search's usual starting structures that settled in PBEsol, whose conduction band lies too low. So four distorted starting structures were relaxed again at a k-point where that band lies 0.94 eV higher. None gave a settled structure with those electrons localised in the gap. A DX centre isn't ruled out.", "These further numbers aren't settled. A state at a charge of 0 isn't counted, since some of the charge is in a band. If it is counted, then by DD-RSH-CAM's own states, at +1 and 0, (+1/0) lies 0.20 eV inside the conduction band. The energy of so spread an electron depends on the cell. At its one k-point, the perfect crystal's lowest empty level lies 0.58 eV above the conduction-band bottom, and the electron gains up to 0.21 eV by exchange with itself.", "The remaining notes are on the crystal's structure and ground state.", "An estimate puts this formula's other structure higher. It rests on a stored DFT result in VASP's r²SCAN+rVV10, shifted by a fit to the scale of our DFT code's r²SCAN. Only the shift depends on a structure that a learned potential relaxed.", "At its size, the gap in r²SCAN is typically 20 to 40% too narrow, by our tests, and can be under half the real one."]}, "run_times": {"this_property": ["Our DFT code, r²SCAN DFPT permittivity and Born charges with their ground state (10 atoms, 128 k-points, further k-points of its own for the field's response): 15 s on 16 vCPUs (AMD EPYC).", "Our DFT code, RPA@r²SCAN dielectric matrix at one q-point with its ground state (10 atoms, 9 k-points, 1,340 empty bands, 150 eV screening cutoff): 33 s on 16 vCPUs (Intel Xeon).", "Our DFT code, DD-RSH-CAM single point (10 atoms, 128 k-points): 34 s on 16 vCPUs (AMD EPYC).", "Our DFT code, DD-RSH-CAM's screened stand-in single point with band energies (10 atoms, 128 k-points, bands at 1 k-point): 43 s on 16 vCPUs (AMD EPYC).", "Our DFT code, r²SCAN single point (10 atoms, 98 k-points): 5 s on 4 vCPUs (AMD EPYC).", "Our DFT code, HSE06 single point with band energies (10 atoms, 128 k-points, bands at 1 k-point): 47 s on 16 vCPUs (AMD EPYC).", "Our DFT code, r²SCAN single point with band energies (10 atoms, 192 k-points, bands at 4 k-points): 5 s on 4 vCPUs (AMD EPYC).", "Our DFT code, r²SCAN DFPT Γ-point phonons, permittivity and Born charges with their ground state (10 atoms, 128 k-points, further k-points of its own for the field's response): 25 s on 16 vCPUs (AMD EPYC).", "pydefect, finite-size charge corrections, 10 runs: 2 to 3 s each on 4 vCPUs, summing to 26 s.", "Its runs, timed or not, include those on the perfect crystal, and the semilocal search for the defect's structures."]}}